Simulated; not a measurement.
{"molecule": "GaMe2(nPr)", "what": "The cross section and rate for the ionisation of dimethyl(propyl)gallium by electrons, with its polarisability, in the gas", "formula": "C5H13Ga", "ligands": {"Me": "methyl", "nPr": "propyl"}, "about": "Each species is calculated as one molecule in vacuum, in its lowest form found. Molecules are chosen to fill series, and some have never been made.", "series": ["The ions of MMe2(nPr), in the gas", "The ions of GaMe2X, in the gas"], "method": {"structure": "The lowest form found of the neutral, a singlet, from starts that the learned potential OrbMol-v2 proposed. It was relaxed in ωB97X-D3(BJ), in PySCF.", "cross_section": "The binary-encounter-Bethe (BEB) model of Kim and Rudd (Phys. Rev. A 50, 3954), a formula with no fitted constant, on the binding and kinetic energies of Hartree–Fock orbitals from PySCF 2.15.1. Those are in def2-TZVP. The level with the largest share (100%) of the orbital that ωB97X-D3(BJ)'s ion lacks is moved to ωB97M-V's vertical ionisation energy, as is any that lies above that, and the others keep Hartree–Fock's energies, which are often too deep. The rates depend strongly on those levels, so they're rougher than the peak. It's the total over all the ions that a collision gives, but leaves out excitation followed by autoionisation. Orbitals of like energies are listed together. Atoms beyond Ne have that basis uncontracted, and SBKJC core potentials, after Huo and Kim (Chem. Phys. Lett. 319, 576). Ionisation from those cores is left out.", "on_G₀W₀'s_levels": "The same sum, on ωB97X-D3(BJ)'s orbitals in that basis, with their binding energies from PySCF's G₀W₀ (density-fitted, by analytic continuation), and with no level moved. Each estimates a band of the photoelectron spectrum, without spin–orbit coupling, though beyond about 20 eV a real band often breaks up into satellites. Levels that DFT puts deeper than 40 eV only keep DFT's energies, and are marked so. A level's make-up is Löwdin's, in the free atoms' orbitals.", "dipole_and_polarisability": "ωB97M-V without its VV10 term, in PySCF, with all electrons in x2c-TZVPPall and diffuse functions. The polarisability is the electronic part alone, from the dipole in small static fields."}, "checks_against_measurements": ["On 13 measured peak cross sections of main-group molecules (etchants, CO2 and halides of Si, Ga, Ge and Sn), BEB on Hartree–Fock's levels is off by a mean of 1.54 Å² (20.6%), and it misses the limits that were set beforehand (20% in values, 50% in their differences, and 85% of those with the right sign). Its mean signed error is -9.8%, and its largest is 3.71 Å². Its differences between related molecules are 38% off, and 10 of the 11 that are clearly not zero have the right sign. On those 13, BEB on G₀W₀'s levels is off by 22.7%, and misses the limits too. On 7 more (alcohols, oxides of nitrogen and C2H2), which are too few to judge, the two are off by 12.5% and 20.6%, or 16.1% and 19.5% with a rough value for SiMe4.", "The rates, and the cross sections away from the peak, aren't checked.", "On 240 measured photoelectron bands up to 20 eV, of 50 small closed-shell molecules with no metal (matched in order), G₀W₀ is off by a mean of 0.24 eV (1.6%) and at most 1.0 eV, which passes the limit of 3% that was set beforehand. On 58 measured first bands of closed shells, many with heavy atoms, G₀W₀ is off by a mean of 0.15 eV (1.3%) and at most 0.5 eV, which passes the limit of 3% that was set beforehand. Radicals' aren't checked.", "On 16 measured polarisabilities (of hydrides, halides, three metallocenes and OsO4), ωB97M-V is off by a mean of 0.31 Å³ (3.6%), which passes the limit of 6% that was set beforehand, as do its trends. It had no case like this one, so this counts as unchecked."], "vertical_ionisation_energy_eV": {"ωB97M-V": 9.05, "PBE0-D3(BJ)": 8.81, "r²SCAN-D4": 8.65, "B2GP-PLYP-D3(BJ)": 9.0, "CCSD(T)": 9.15}, "Hartree–Fock_orbitals_[binding_eV,kinetic_eV,electrons]": [[9.8, 35.6, 2, "moved to the ionisation energy"], [10.3, 35.0, 2], [12.7, 29.3, 2], [12.8, 33.6, 2], [13.4, 28.9, 2], [14.3, 26.4, 6], [14.7, 25.9, 6], [16.2, 25.5, 2], [16.8, 23.3, 2], [21.4, 33.9, 2], [24.5, 38.0, 4], [25.0, 35.5, 2], [28.4, 39.0, 2], [31.0, 347.0, 10], [122.2, 166.8, 6], [178.2, 88.6, 2], [304.9, 435.9, 10]], "BEB_cross_section_Å²": {"10 eV": 0.15, "12 eV": 0.674, "15 eV": 2.06, "20 eV": 6.05, "30 eV": 11.6, "50 eV": 16.3, "70 eV": 17.3, "100 eV": 16.8, "200 eV": 13.4, "500 eV": 7.99, "1000 eV": 4.91}, "its_peak": {"eV": 74, "Å²": 17.3}, "BEB_rate_coefficient_for_Maxwellian_electrons_m³_per_s": {"kT = 2 eV": {"value": 3.9e-16, "with_the_methods'_highest_and_lowest_ionisation_energies": [3.8e-16, 4.6e-16]}, "kT = 3 eV": {"value": 3.2e-15, "with_the_methods'_highest_and_lowest_ionisation_energies": [3.1e-15, 3.5e-15]}, "kT = 5 eV": {"value": 2.2e-14, "with_the_methods'_highest_and_lowest_ionisation_energies": [2.1e-14, 2.2e-14]}, "kT = 10 eV": {"value": 1.2e-13, "with_the_methods'_highest_and_lowest_ionisation_energies": [1.2e-13, 1.2e-13]}}, "on_G₀W₀'s_levels": {"G₀W₀_levels_[binding_eV,kinetic_eV,electrons,make-up]": [[9.3, 37.9, 2, "69% C 2p"], [9.7, 37.7, 2, "73% C 2p"], [12.0, 30.0, 2, "55% C 2p, 43% H 1s"], [12.0, 34.4, 2, "74% C 2p, 23% H 1s"], [12.7, 30.0, 2, "59% C 2p, 36% H 1s"], [13.6, 27.5, 8, "60% C 2p, 31% H 1s"], [13.8, 26.3, 4, "61% C 2p, 34% H 1s"], [15.1, 26.3, 2, "68% C 2p, 27% H 1s"], [15.6, 23.9, 2, "66% C 2p, 25% H 1s"], [19.2, 35.9, 2, "35% H 1s, 33% C 2s"], [21.6, 48.3, 4, "48% C 2s, 34% H 1s"], [21.9, 44.7, 2, "48% C 2s, 35% H 1s"], [25.0, 273.2, 4, "75% Ga 3d"], [25.2, 167.8, 2, "43% Ga 3d, 36% C 2s"], [25.3, 345.9, 6, "97% Ga 3d"], [104.4, 165.6, 6, "100% Ga 3p", "DFT's"], [155.3, 87.9, 2, "99% Ga 3s", "DFT's"], [279.0, 435.5, 10, "99% C 1s", "DFT's"]], "BEB_cross_section_Å²": {"10 eV": 0.134, "12 eV": 0.69, "15 eV": 2.66, "20 eV": 7.09, "30 eV": 13.2, "50 eV": 18.0, "70 eV": 18.9, "100 eV": 18.3, "200 eV": 14.6, "500 eV": 8.72, "1000 eV": 5.38}, "its_peak": {"eV": 72, "Å²": 18.9}, "BEB_rate_coefficient_for_Maxwellian_electrons_m³_per_s": {"kT = 2 eV": 4.5e-16, "kT = 3 eV": 3.8e-15, "kT = 5 eV": 2.5e-14, "kT = 10 eV": 1.3e-13}, "agreement": "Its first level, at 9.28 eV, is 3% above ωB97M-V's vertical ionisation energy. Its peak is 9% above that on Hartree–Fock's levels, and its rate at kT = 3 eV is 18% above theirs."}, "in_ωB97M-V": {"dipole_moment_D": 0.2, "mean_polarisability_Å³": 13.8}, "atoms_in_ωB97X-D3(BJ)_Å": "Ga 0.000 0.000 0.000; C -1.599 -0.475 1.055; H -1.727 -1.562 1.178; H -2.513 -0.066 0.595; H -1.525 -0.029 2.062; C 0.234 1.878 -0.564; H -0.648 2.224 -1.130; H 1.127 2.037 -1.187; H 0.314 2.531 0.321; C 3.365 -0.101 0.322; C 2.708 -0.809 -0.862; C 1.326 -1.374 -0.513; H 3.480 -0.787 1.177; H 2.755 0.755 0.663; H 4.364 0.290 0.069; H 3.379 -1.612 -1.218; H 2.619 -0.098 -1.702; H 0.903 -1.925 -1.374; H 1.408 -2.122 0.296", "run_times": ["ωB97X-D3(BJ) relaxations of a neutral species, with its vibrations, and its single points in four functionals and with spin–orbit coupling, and its ions at that structure, its Hartree–Fock orbitals and its dipole in small fields, in PySCF (19 atoms): 565 s on 8 vCPUs (AMD EPYC).", "ωB97X-D3(BJ) single points of a neutral and its cation, with the neutral's Hartree–Fock orbitals and G0W0 levels, in PySCF (19 atoms): 116 s on 8 vCPUs (AMD EPYC)."]}